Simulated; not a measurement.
{"formula": "Y2MgBi", "space_group": "P4/mmm", "property": "relaxed structure and formation energy", "method": {"name": "r²SCAN+rVV10", "program": "our DFT code", "known_error": "On compounds with a large volume per atom in our tests, it missed measured formation enthalpies by 0.06 eV per atom and volumes by 1.7% on average. Its competing phases and elements may have used any of our builds. Put on one zero, their energies agreed within 0.13 meV per atom in nine of ten, but about one magnetic run in fifty ended in another state."}, "notes": ["A learned potential took the relaxation's first steps, and DFT finished it. No distortion of lower symmetry was looked for, except any that an order of spins or orbitals brings, so the crystal may be unstable against one.", "The values with spin–orbit coupling rest on a further run, with no atom moved and the spins started along c. All the others leave it out. In our tests on six compounds, our DFT code and VASP differed by 0.01 eV per atom on average in the coupling's effect on the formation energy.", "The hull is built from a list of measured and predicted phases of these elements, in the same method. Most of those were relaxed by a learned potential and then loosely by DFT, which in a few left the potential's cell as it was.", "In our tests the cohesive energies of 22 transition metals missed by 0.4 eV per atom on average, and a compound carries its elements' errors in proportion.", "Without spin–orbit coupling, which lowers free atoms of Tl, Pb, Bi and Po, the cohesive energy is too high.", "The states at the Fermi level are averaged over about 0.1 eV.", "The formation energy is relative to hcp Y (ferromagnetic in r²SCAN+rVV10, unlike the real metal; the moments lower that metal by about 40 meV per Y atom), hcp Mg and rhombohedral Bi.", "Our list of phases has no other structure of this formula, so none was compared.", "r²SCAN+rVV10 can give a metal moments that are too large, or that the real one lacks, and can choose the wrong order."], "structure": {"cell": {"a": 4.039, "c": 6.73}, "sites": [["Y", "2g", 0, 0, 0.2543], ["Mg", "1c", 0.5, 0.5, 0], ["Bi", "1d", 0.5, 0.5, 0.5]], "relaxed_in": "r²SCAN+rVV10", "before_relaxation": {"source": "a calculated one from the Alexandria database", "space_group": "P4/mmm", "cell": {"a": 4.056, "c": 6.801}, "sites": [["Y", "2g", 0, 0, 0.2526], ["Mg", "1c", 0.5, 0.5, 0], ["Bi", "1d", 0.5, 0.5, 0.5]]}}, "values": {"formation_energy_eV_per_atom": -0.547, "energy_above_hull_meV_per_atom": 80, "cohesive_energy_eV_per_atom": 3.81, "band_gap_eV": 0.0, "states_at_fermi_level_per_eV_per_atom": 0.15, "unenhanced_sommerfeld_coefficient_mJ_per_K2_per_mol_of_atoms": 0.37, "density_g_per_cm3": 6.22, "volume_Å3_per_atom": 27.44, "magnetic_order": "antiferromagnetic", "kind_of_order_is_decided_in_this_method": true, "net_moment_μB_per_formula_unit": 0.0, "formation_energy_with_spin_orbit_eV_per_atom": -0.528, "band_gap_with_spin_orbit_eV": 0.0, "states_at_fermi_level_with_spin_orbit_per_eV_per_atom": 0.15, "dimensions_of_bonding": 3, "is_polar": false, "nearest_neighbours_Å": {"Y–Bi": 3.3, "Y–Mg": 3.33}, "neighbours": {"Y": "4 Bi at 3.30 Å, 2 Y at 3.31 and 3.42 Å and 4 Mg at 3.33 Å", "Mg": "8 Y at 3.33 Å and 2 Bi at 3.36 Å", "Bi": "8 Y at 3.30 Å and 2 Mg at 3.36 Å"}, "lowest_mixture_of_other_formulas": [{"formula": "Y5Bi3", "space_group": "Pnma", "share_of_atoms": 0.5, "formation_energy_eV_per_atom": -0.889, "structure_is_from": "the Materials Project"}, {"formula": "YMg2", "space_group": "P6_3/mmc", "share_of_atoms": 0.375, "formation_energy_eV_per_atom": -0.106, "structure_is_from": "the Materials Project"}, {"formula": "YBi", "space_group": "Fm-3m", "share_of_atoms": 0.125, "formation_energy_eV_per_atom": -1.141, "structure_is_from": "the Materials Project"}], "energy_above_that_mixture_meV_per_atom": 80}, "notes_on_the_results": {"notes": ["Its electrons could fill whole bands, but these overlap the next by at least 1.22 eV."]}, "run_times": {"relaxation_and_ground_state": ["The learned potential PET-MAD, first guess at the structure, which DFT may not use (4 atoms): 17 s on 4 vCPUs (AMD EPYC).", "Our DFT code, r²SCAN+rVV10 single point, 13 runs: from 5 s (4 atoms, 384 k-points, light settings) to 26 s (8 atoms, 196 k-points, spin-polarised, light settings) on 4 vCPUs, summing to 2.4 min.", "Our DFT code, r²SCAN+rVV10 single point, 8 runs (8 atoms, spin-polarised): from 4 s (192 k-points, light settings) to 46 s (1,152 k-points) on 16 vCPUs, summing to 2.7 min.", "Our DFT code, r²SCAN+rVV10 relaxation, 6 runs (spin-polarised): from 8 s (8 atoms, 168 k-points, 4 steps) to 1.8 min (8 atoms, 1,152 k-points, 4 steps) on 16 vCPUs, summing to 2.9 min.", "Our DFT code, r²SCAN+rVV10 single point with band energies (8 atoms, 1,152 k-points, bands at 198 k-points, spin-polarised): 48 s on 16 vCPUs (Intel Xeon).", "Our DFT code, r²SCAN+rVV10 single point with density of states (8 atoms, 108 k-points, 864-point k-mesh for the density of states, spin-polarised): 8 s on 16 vCPUs (AMD EPYC).", "Our DFT code, r²SCAN+rVV10+SOC single point with density of states (8 atoms, 108 k-points, 864-point k-mesh for the density of states): 42 s on 16 vCPUs (Intel Xeon).", "Together these used 2.1 vCPU-hours."]}}